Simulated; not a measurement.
{"formula": "WAlB", "space_group": "Cmcm", "property": "plasma frequency and Fermi velocity", "method": {"name": "r²SCAN", "program": "The DFT code and BoltzTraP2 26.3.1", "known_error": "In our tests on 28 metals, its plasma frequencies missed the measured ones by 13% in the median and were mostly too high, most of all in the magnets Fe and FeSn, at 1.7 and 2.6 times the measured."}, "notes": ["BoltzTraP2 interpolated the bands from 1243 irreducible k-points. The sums over the Fermi surface are at 300 K, without spin–orbit coupling. The plasma frequency is Drude's, unscreened. All electrons are taken to have one mean free path λ, which isn't calculated. Correlations that make electrons heavier are left out."], "caution": "Some of these results are doubtful; see the notes after them.", "values": {"plasma_frequency_eV": 3.39, "rms_fermi_velocity_1e5_m_per_s": 5.29, "resistivity_times_mean_free_path_1e-16_ohm_m2": 24.1, "lowest_plasma_frequency_eV": 2.19, "highest_plasma_frequency_eV": 4.28, "resistivity_times_mean_free_path_along_best_axis_1e-16_ohm_m2": 15.6, "resistivity_times_mean_free_path_along_worst_axis_1e-16_ohm_m2": 52.1}, "structure": {"cell": {"a": 3.201, "b": 13.915, "c": 3.107}, "sites": [["W", "4c", 0, 0.0903, 0.25], ["Al", "4c", 0, 0.3, 0.25], ["B", "4c", 0, 0.4656, 0.25]], "relaxed_in": "r²SCAN", "starting_structure": "a calculated one from the Materials Project"}, "ground_state": {"method": "r²SCAN", "program": "dft", "energy_above_hull_meV_per_atom": 0, "magnetic_order": "none"}, "notes_on_the_results": {"notes": ["The plasma frequency is 4.28 eV along a, 3.37 along c and 2.19 along b, with a root mean square of 3.39.", "The resistivity times λ is 15.6 × 10⁻¹⁶ Ω m² along a, 24.2 along c and 52.1 along b, with a harmonic mean of 24.1.", "These figures aren't quite converged: between the two densest k-meshes that were used, the lowest, the middle and the highest plasma frequency differ by 0.10, 0.09 and 0.17 eV, and their root mean square by 4%."]}, "run_times": {"this_property": ["r²SCAN single point with band energies, 3 runs (6 atoms, 630 k-points): from 9 s (bands at 194 k-points) to 12 s (bands at 320 k-points) on 4 vCPUs (Intel Xeon), summing to 33 s.", "r²SCAN single point with band energies, 2 runs (6 atoms, 630 k-points): 5 s (bands at 507 k-points) and 9 s (bands at 1,243 k-points) on 16 vCPUs (Intel Xeon).", "BoltzTraP2, band interpolation and Boltzmann transport, 3 runs (6 atoms, 5 bands): from 5 s (507 irreducible k-points) to 12 s (1,243 irreducible k-points) on 4 vCPUs (AMD EPYC), summing to 23 s.", "Together these used 7.5 vCPU-minutes."]}}